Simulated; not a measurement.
{"formula": "Ba3Gd2P4S16", "space_group": "Pbcn", "property": "relaxed structure and ground state", "method": {"name": "optB88-vdW", "program": "VASP 6.6.1", "in_general": "The crystal is relaxed with density functional theory in VASP, a plane-wave PAW code, using optB88-vdW, a nonlocal van der Waals functional, with spin. DFT starts from a learned potential's guess (PET-MAD or PET-OMat) where that lies near the starting structure, and from the starting structure too where the guess goes far. A few collinear magnetic orders are tried wherever a moment survives, and the relaxation keeps the starting symmetry unless such an order lowers it. All this is at 0 K, for perfectly ordered crystals, without zero-point energy, spin–orbit coupling or a Hubbard U. VASP gives the energies, forces and stresses, and our own optimiser moves the atoms and the cell, with the stress corrected for the finite cutoff."}, "structure": {"cell": {"a": 19.176, "b": 10.305, "c": 12.708}, "sites": [["Ba", "4c", 0, 0.1188, 0.25], ["Ba", "8d", 0.2281, 0.2141, 0.6131], ["Gd", "8d", 0.0743, 0.3706, 0.8881], ["P", "8d", 0.104, 0.4953, 0.1403], ["P", "8d", 0.1309, 0.0569, 0.9536], ["S", "8d", 0.0164, 0.3865, 0.1007], ["S", "8d", 0.0309, 0.1159, 0.9151], ["S", "8d", 0.0699, 0.3171, 0.6685], ["S", "8d", 0.1461, 0.0657, 0.1164], ["S", "8d", 0.1496, 0.124, 0.3964], ["S", "8d", 0.1542, 0.4328, 0.2709], ["S", "8d", 0.1707, 0.4946, 0.5147], ["S", "8d", 0.1938, 0.2032, 0.8886]], "relaxed_in": "optB88-vdW", "starting_structure": "a measured one from the Crystallography Open Database", "before_relaxation": {"space_group": "Pbcn", "cell": {"a": 19.127, "b": 10.28, "c": 12.648}, "sites": [["Ba", "4c", 0, 0.1196, 0.25], ["Ba", "8d", 0.2279, 0.2108, 0.6111], ["Gd", "8d", 0.0737, 0.3714, 0.8871], ["P", "8d", 0.1032, 0.4957, 0.1396], ["P", "8d", 0.131, 0.0597, 0.9517], ["S", "8d", 0.0167, 0.3871, 0.1005], ["S", "8d", 0.032, 0.1165, 0.9139], ["S", "8d", 0.0699, 0.3188, 0.6674], ["S", "8d", 0.1464, 0.0685, 0.1126], ["S", "8d", 0.1505, 0.1185, 0.3946], ["S", "8d", 0.1529, 0.4325, 0.2688], ["S", "8d", 0.1688, 0.4931, 0.5148], ["S", "8d", 0.193, 0.205, 0.8859]]}}, "values": {"volume_Å3_per_atom": 25.11, "density_g_per_cm3": 3.61, "formation_energy_eV_per_atom": -1.281, "band_gap_eV": 1.32, "least_direct_gap_eV": 1.32, "magnetic_order": "antiferromagnetic", "net_spin_moment_μB_per_formula_unit": 0.0, "largest_atomic_spin_moment_μB": 6.89}, "measured": ["The calculation began from the structure of COD 4000672 (Klawitter et al., Chemistry of Materials, 2005, doi:10.1021/cm051860n)."], "notes_on_the_results": {"notes": ["Relaxed Ba₃Gd₂P₄S₁₆: space group Pbcn, 100 atoms in the primitive cell, 25.11 Å³ per atom, 3.61 g/cm³", "Neighbours: Ba1 has 8 S at 3.26 to 3.42 Å. Ba2 has 9 S at 3.23 to 3.56 Å. Gd has 8 S at 2.78 to 3.05 Å. P1 and P2 have 4 S at 2.02 to 2.10 Å. S1 and S3 have 1 P at 2.07 to 2.08 Å, 2 Gd at 2.85 to 3.05 Å and 1 Ba at 3.29 to 3.36 Å. S2 and S6 have 1 P at 2.02 to 2.07 Å, 1 Gd at 2.78 to 2.94 Å and 1 Ba at 3.26 to 3.38 Å. S4 has 1 P at 2.09 Å and 3 Ba (1 at 3.28, 1 at 3.31 and 1 at 3.32 Å). S5 has 1 P at 2.03 Å and 2 Ba at 3.27 and 3.42 Å. S7 and S8 have 1 P at 2.05 to 2.10 Å, 1 Gd at 2.82 to 2.87 Å and 2 Ba at 3.23 to 3.56 Å. The shortest Ba–P distance is 3.84 Å.", "Formation energy: −1.281 eV per atom, from bcc Ba (space group Im-3m), hcp Gd (space group P6_3/mmc, antiferromagnetic in optB88-vdW, unlike the real metal), black P (space group Cmce; measured enthalpies usually start from red P or else from white P, which lies higher) and orthorhombic S₈ (space group Fddd).", "Magnetism: antiferromagnetic, with no net moment. Spins are parallel out to 4.52 Å, and opposed in all of the Gd–Gd pairs at 4.83 Å and in all at 6.89 Å. The spins form (010) layers 2.5 to 2.7 Å apart, two up and two down. The moments within atomic spheres, whose radii are about 0.4 of each atom's shortest bond and so grow with it, are Gd ±6.89 μB. A doubled cell would be over our limit of 80 atoms, so spins that are one cell apart were parallel in every start.", "This is the lowest state found from five collinear starts. On the structure relaxed from parallel spins, rougher runs with fewer k-points give the states these energies in meV per Gd, by the share of Gd–Gd pairs that are opposed: this order (none at 4.52 Å, all at 4.83 Å and all at 8.48 Å), −0.5; none at 4.52 Å, all at 4.83 Å and none at 8.48 Å, −0.5; all at 4.52 Å, all at 4.83 Å and all at 8.48 Å, −0.3; all at 4.52 Å, all at 4.83 Å and none at 8.48 Å, −0.3; parallel, 0. With the full k-points, and relaxed only where that promised a gain, this state lies 0.5 meV per Gd below parallel spins. Relaxing this order promised next to no gain, so its structure is the one to which the parallel start relaxed.", "Band gap (optB88-vdW): 1.32 eV, direct, at Γ. The conduction bands are as low at the zone-boundary point k = (0, 0.5, 0), to within 0.01 eV. Here k is in the reciprocal axes of the conventional cell."]}, "run_times": {"this_calculation": ["The learned potential PET-OMat, first guess at the structure, which DFT may not use (100 atoms): 11 s on 4 vCPUs (AMD EPYC).", "VASP, optB88-vdW single point, 8 runs (100 atoms, spin-polarised): from 28 min (4 k-points, light settings) to 95 min (12 k-points) on 32 vCPUs, summing to 6.6 h.", "The learned potential PET-OMat, finite-difference Hessian to precondition DFT's relaxation (100 atoms): 26 s on 4 vCPUs (AMD EPYC).", "VASP, optB88-vdW relaxation (100 atoms, 4 k-points, spin-polarised, 4 steps): 3.4 h on 32 vCPUs (AMD EPYC).", "VASP, optB88-vdW single point with band energies (100 atoms, 12 k-points, bands at 29 k-points, spin-polarised): 6.9 h on 32 vCPUs (Intel Xeon).", "Together these used 538 vCPU-hours."]}}